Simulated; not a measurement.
{"formula": "C20H10F6", "space_group": "C2/c", "property": "orbital make-up of the electronic states", "method": {"name": "r²SCAN+rVV10, with Löwdin's projections of the states", "program": "our DFT code", "known_error": "In our tests on 61 crystals, our DFT code and VASP agreed within 0.05 eV on a centre and 1 point on a share nine times in ten, but another choice of orbitals often changes a share by 10 to 60% of itself, and typically moves a centre by 0.1 eV, or by 0.3 for an early metal's d and 0.7 for a metal's p."}, "notes": ["Our DFT code projects the states on free atoms' orbitals, made orthogonal by Löwdin's method, and our own script averages over energy, so counts and shares are approximate.", "A shell's centre is the mean energy of the middle 80% of its filled states, over all its element's atoms, and its marks are the means around their 10% and 90% points. Its count includes its share of the bonds, so a formally empty shell has one too.", "Energies are from the valence-band top, and states are counted down to −12 eV. A shell may have gaps between its marks, so its centre is a mean and needn't be a level. Weight in a distant band can pull a mark far out, and the centre too.", "The shares of the highest filled and the lowest empty state are means over any states that are degenerate with them. Those within 0.3 eV can differ, since a flatter band nearby can outweigh that state.", "The rest of the states lies in shells that aren't named, such as most elements' outer s, or in no orbital, as between the atoms.", "The remaining notes are on the crystal's structure and ground state.", "In a crystal of molecules, the gap in r²SCAN+rVV10 was typically 35 to 45% narrower than by G₀W₀ in our tests."], "caution": "Some of these results are doubtful; see the notes after them.", "structure": {"cell": {"a": 15.587, "b": 11.999, "c": 8.827, "beta": 118.56}, "sites": [["C", "4e", 0, 0.1027, 0.25], ["C", "4e", 0, 0.3332, 0.25], ["C", "8f", 0.039, 0.1603, 0.1612], ["C", "8f", 0.0388, 0.2758, 0.1605], ["C", "8f", 0.1373, 0.2278, 0.7865], ["C", "8f", 0.139, 0.3449, 0.7679], ["C", "8f", 0.1721, 0.1587, 0.705], ["C", "8f", 0.1756, 0.3907, 0.6686], ["C", "8f", 0.2118, 0.2026, 0.6022], ["C", "8f", 0.214, 0.3219, 0.584], ["C", "8f", 0.2477, 0.1341, 0.5174], ["H", "8f", 0.1076, 0.1933, 0.865], ["H", "8f", 0.1098, 0.3981, 0.8315], ["H", "8f", 0.1691, 0.069, 0.7163], ["H", "8f", 0.175, 0.4803, 0.6515], ["H", "8f", 0.2458, 0.0441, 0.531], ["F", "4e", 0, -0.0082, 0.25], ["F", "4e", 0, 0.4441, 0.25], ["F", "8f", 0.0772, 0.1045, 0.0773], ["F", "8f", 0.0759, 0.3312, 0.0746]], "relaxed_in": "r²SCAN+rVV10", "starting_structure": "a measured one from the Crystallography Open Database"}, "values": {"filled_shells": {"C 2p": {"electrons_per_atom": 2.6, "centre_eV": -5.38, "lower_mark_eV": -10.0, "upper_mark_eV": -1.4}, "H 1s": {"electrons_per_atom": 0.7, "centre_eV": -6.18, "lower_mark_eV": -10.2, "upper_mark_eV": -3.3}, "F 2p": {"electrons_per_atom": 5.0, "centre_eV": -7.12, "lower_mark_eV": -9.9, "upper_mark_eV": -4.4}}, "shares_within_0.3_eV_of_the_valence_band_top_percent": {"C 2p": 98, "F 2p": 1, "the rest": 1}, "shares_within_0.3_eV_of_the_conduction_band_bottom_percent": {"C 2p": 97, "the rest": 3}, "shares_of_the_highest_filled_state_percent": {"C 2p": 99, "the rest": 1}, "shares_of_the_lowest_empty_state_percent": {"C 2p": 97, "the rest": 3}}, "ground_state": {"method": "r²SCAN+rVV10", "program": "our DFT code", "energy_above_hull_meV_per_atom": 294, "magnetic_order": "none"}, "notes_on_the_results": {"notes": ["What a shell has below the lowest energy that is counted, as in the 2s bands of N, O and F, is left out, so its count can be short. That limit may run through a band here, so the marks and centres of C 2p and H 1s may depend on it.", "The remaining notes are on the crystal's structure and ground state.", "Its volume ends 6% smaller than in the measured structure from which it began. The calculation leaves out thermal and zero-point expansion."]}, "run_times": {"this_property": ["Our DFT code, r²SCAN+rVV10 single point with density of states (72 atoms, 36 k-points, 252-point k-mesh for the density of states): 3.2 min on 16 vCPUs (Intel Xeon)."]}}